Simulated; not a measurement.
{"formula": "Yb2Pd2In", "space_group": "P4/mbm", "property": "relaxed structure and formation energy", "method": {"name": "r²SCAN", "program": "our DFT code", "known_error": "On alloys and other crystals with few anions or none in our tests, it missed measured formation enthalpies by 0.05 eV per atom and volumes by 1.5% on average."}, "notes": ["A learned potential took the relaxation's first steps, and DFT finished it. No distortion of lower symmetry was looked for, except any that an order of spins or orbitals brings, so the crystal may be unstable against one.", "The hull is built from a list of measured and predicted phases of these elements, in the same method. Most of those were relaxed by a learned potential and then loosely by DFT, which in a few left the potential's cell as it was.", "In our tests the cohesive energies of 22 transition metals missed by 0.4 eV per atom on average, and a compound carries its elements' errors in proportion.", "The states at the Fermi level are averaged over about 0.1 eV.", "The formation energy is relative to fcc Yb, fcc Pd (ferromagnetic in r²SCAN, unlike the real metal; the moments lower that metal by about 10 meV per Pd atom) and tetragonal In.", "r²SCAN binds trivalent Yb too weakly, by about 0.6 eV for each Yb atom beyond its usual error, and divalent YbCl₂ by 0.4, in our tests against measurement. It also puts Yb's filled 4f levels too high, which narrows the gap of a compound of divalent Yb or closes it.", "This is the lowest state found from seven collinear starts. The list's distances and energies, per Yb, are from rougher runs with fewer k-points, on the structure relaxed from parallel spins."], "values": {"formation_energy_eV_per_atom": -0.831, "energy_above_hull_meV_per_atom": 3, "cohesive_energy_eV_per_atom": 3.76, "band_gap_eV": 0.0, "states_at_fermi_level_per_eV_per_atom": 0.82, "unenhanced_sommerfeld_coefficient_mJ_per_K2_per_mol_of_atoms": 1.93, "density_g_per_cm3": 10.27, "volume_Å3_per_atom": 21.78, "magnetic_order": "none", "list_of_orders": [{"order": "no moments", "energy_meV_per_magnetic_atom": 0}, {"order": "parallel spins", "energy_meV_per_magnetic_atom": 1.3}], "formation_energy_with_spin_orbit_eV_per_atom": -0.851, "band_gap_with_spin_orbit_eV": 0.0, "states_at_fermi_level_with_spin_orbit_per_eV_per_atom": null, "dimensions_of_bonding": 3, "is_polar": false, "nearest_neighbours_Å": {"Pd–Pd": 2.79, "Yb–Pd": 2.86, "Pd–In": 2.93}, "neighbours": {"Yb": "6 Pd (2 at 2.86 and 4 at 2.99 Å), 4 In at 3.39 Å and 1 Yb at 3.60 Å", "Pd": "1 Pd at 2.79 Å, 6 Yb (2 at 2.86 and 4 at 2.99 Å) and 2 In at 2.93 Å", "In": "4 Pd at 2.93 Å and 8 Yb at 3.39 Å"}, "shortest_distances_of_other_pairs_Å": {"In–In": 3.88}, "lowest_mixture_of_other_formulas": [{"formula": "YbPdIn", "space_group": "Pnma", "share_of_atoms": 0.6, "formation_energy_eV_per_atom": -0.83, "structure_is_by_analogy": true}, {"formula": "YbPd", "space_group": "Cmcm", "share_of_atoms": 0.4, "formation_energy_eV_per_atom": -0.841, "structure_is_by_analogy": true}], "energy_above_that_mixture_meV_per_atom": 3}, "structure": {"cell": {"a": 7.497, "c": 3.875}, "sites": [["Yb", "4g", 0.1699, 0.6699, 0], ["Pd", "4h", 0.3684, 0.8684, 0.5], ["In", "2b", 0, 0, 0.5]], "relaxed_in": "r²SCAN", "before_relaxation": {"source": "a calculated one from the Materials Project", "space_group": "P4/mbm", "cell": {"a": 7.462, "c": 3.996}, "sites": [["Yb", "4g", 0.1671, 0.6671, 0], ["Pd", "4h", 0.3655, 0.8655, 0.5], ["In", "2b", 0, 0, 0.5]]}}, "measured": ["Measurements find no magnetic order, down to about 0.1 K, from the specific heat, on a polycrystal (Bauer et al., Journal of Physics: Condensed Matter, 2005).", "The measured pressure of the first change of structure is about 0.65 GPa, to a structure that is probably monoclinic, at 300 K, by synchrotron x-ray diffraction, on a powder (Lamura et al., arXiv:2002.03900, 2020)."], "notes_on_the_results": {"notes": ["The values with spin–orbit coupling rest on a further run, with no atom moved. All the others leave it out. In our tests on six compounds, our DFT code and VASP differed by 0.01 eV per atom on average in the coupling's effect on the formation energy. The states vary steeply with energy near the Fermi level, so their average can be far from the density at that level itself.", "The YbPd in the mixture lies 16 meV per atom below a measured form, which is in space group Pm-3m (COD 1539278).", "Another structure of this formula, one built by analogy with a form of Ca₂Pd₂In, in space group C2/c, lies 4 meV per atom below the crystal, which counts as a tie, and has nearly the same volume.", "The relaxed crystal is itself among the listed phases, one from the Materials Project, and the Materials Project or the COD lists a sample in its space group."]}, "run_times": {"relaxation_and_ground_state": ["Our DFT code, r²SCAN single point, 10 runs (10 atoms): from 18 s (160 k-points, light settings) to 6.2 min (160 k-points, spin-polarised, light settings) on 4 vCPUs (AMD EPYC), summing to 17 min.", "Our DFT code, r²SCAN single point, 11 runs (spin-polarised): from 36 s (20 atoms, 96 k-points, light settings) to 5.4 min (10 atoms, 400 k-points) on 16 vCPUs (AMD EPYC), summing to 28 min.", "Our DFT code, r²SCAN relaxation, 2 runs (10 atoms): 37 s (180 k-points, 4 steps) and 63 s (160 k-points, 8 steps) on 16 vCPUs (AMD EPYC).", "Our DFT code, r²SCAN single point with band energies (10 atoms, 216 k-points, bands at 128 k-points): 28 s on 16 vCPUs (AMD EPYC).", "Our DFT code, r²SCAN single point with density of states (10 atoms, 108 k-points, 864-point k-mesh for the density of states): 43 s on 4 vCPUs (AMD EPYC).", "Our DFT code, r²SCAN+SOC single point with density of states (10 atoms, 108 k-points, 864-point k-mesh for the density of states): 2.9 min on 16 vCPUs (AMD EPYC).", "Together these used 10 vCPU-hours."]}}